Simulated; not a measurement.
{"formula": "KBrF", "space_group": "I4/mmm", "property": "effective masses", "method": {"name": "r²SCAN+rVV10 without spin–orbit coupling or phonons, as the bare bands' conductivity masses, averaged over each edge's carriers at 300 K", "program": "The DFT code and BoltzTraP2 26.3.1", "known_error": "In our tests against HSE06 with spin–orbit coupling, r²SCAN's mean masses were 8% off for the electrons of 12 semiconductors and 13% off for the holes of nine, which were mostly too light."}, "notes": ["A carrier's mass is the harmonic mean over directions.", "The distance to the next band is the least at one k-point, among the states within 0.1 eV of the edge.", "Values are capped at 50 mₑ. A heavier mass is only rough, and the interpolation's noise can make it far too light.", "Coordinates of k are in the reciprocal axes of the conventional cell.", "The remaining notes are on the crystal's structure and ground state.", "The gap of a halide in r²SCAN+rVV10 is typically 25 to 35% too narrow, by our tests."], "values": {"electron_mass_mₑ": 1.4, "electron_masses_by_direction_mₑ": {"in the ab plane": 2.6, "along c": 0.7}, "electron_density_of_states_mass_mₑ": 1.5, "effective_density_of_conduction_states_at_300_K_per_cm3": 4.7e+19, "conduction_bottom_at": "zone-boundary point k = (0, 0, 1)", "distance_to_the_next_conduction_band_eV": 3.03, "hole_mass_mₑ": 1.7, "hole_masses_by_direction_mₑ": {"in the ab plane": 1.1, "along c": "over 50"}, "hole_density_of_states_mass_mₑ": 6.5, "effective_density_of_valence_states_at_300_K_per_cm3": 4.2e+20, "valence_top_at": "zone-boundary point k = (0.5, 0, 0.5)", "distance_to_the_next_valence_band_eV": 0.78}, "structure": {"cell": {"a": 3.796, "c": 19.243}, "sites": [["K", "4e", 0, 0, 0.1755], ["Br", "4e", 0, 0, 0.4385], ["F", "4e", 0, 0, 0.3098]], "relaxed_in": "r²SCAN+rVV10", "starting_structure": "a calculated one, made by putting other elements into a structure from the Materials Project or the Crystallography Open Database and relaxing it with the learned potential PET-OMat"}, "ground_state": {"method": "r²SCAN+rVV10", "program": "dft", "energy_above_hull_meV_per_atom": 0, "magnetic_order": "none"}, "notes_on_the_results": {"notes": ["Holes, whose edge lies at the zone-boundary point k = (0.5, 0, 0.5): 1.11 mₑ in the ab plane and 590 along c, with a harmonic mean of 1.66. Their density-of-states mass, with all bands and valleys, is 6.54 mₑ. At the edge's own wavevector, the next band lies 1.56 eV lower. Among the states within 0.1 eV of the edge, that vertical distance falls to about 0.78 eV."]}, "run_times": {"this_property": ["r²SCAN+rVV10 single point with band energies, 2 runs (6 atoms, 72 k-points): 3 s (bands at 1 k-point) and 5 s (bands at 60 k-points) on 4 vCPUs (AMD EPYC).", "r²SCAN+rVV10 single point with band energies, 4 runs (6 atoms, 72 k-points): from 6 s (bands at 222 k-points) to 8 s (bands at 257 k-points) on 16 vCPUs (AMD EPYC), summing to 26 s.", "BoltzTraP2, band interpolation and Boltzmann transport (6 atoms, 3 bands, 499 irreducible k-points): 6 s on 4 vCPUs (AMD EPYC).", "Together these used 7.9 vCPU-minutes."]}}